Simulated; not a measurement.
{"material": "amorphous SiO₂/largely crystalline HfO₂ with an oxide layer of 50% Tm and 50% Y", "family": "dipole layers between amorphous silica and largely crystalline hafnia", "design": {"dopant": "Y", "codopant": "Tm", "share": 50}, "added_cations_1e14_per_cm2": {"Tm": 3.63, "Y": 3.63}, "method": "Learned potentials made this structure. NEP89 quenched the two films, and PET-MAD relaxed them, and then, with every mass set to 25 u, melted the middle of the stack at 5000 K, held it at 3200 K for 4.5 ps, cooled it to 1400 K in 9 ps and then to 100 K, and relaxed it. r²SCAN in our DFT code at 500 eV (PAW, Γ point, dipole correction) then relaxed it for up to 12 steps, towards 0.12 eV/Å. Atoms tagged 0 stayed where the potentials put them, and those tagged 2 moved as one body. The undoped stacks' and crystalline oxides' values were calculated beforehand in our DFT code, with the same PAW files. A threshold shift is the vacuum step of a blank, which is the same stack with a layer of HfO₂, less this stack's. The learned potential is poor for open 4f shells, so it melted Lu in place of Tm, and only the DFT relaxation tells the two apart. There Tm is trivalent, with its 4f electrons held in the core, so their levels are left out of the gap.", "check_against_measurements": "This method missed its check: for six elements, differences between mean shifts were 0.32 V off, where 0.25 was allowed and predicting no change gives 0.44. That supports a large change's direction, and not its size. The other quantities are unchecked. No measured shift was compared for Tm. Measured with Y alone, in other stacks: −0.14 V for 0.1 nm of its oxide, and −0.22 V for 0.7 nm (Zheng et al., IEEE Transactions on Electron Devices, 2022).", "limits": "There is no silicon channel, gate metal or fixed charge, and the layer was put at the interface by hand. The potentials have no explicit long-range electrostatics. PET-MAD's energies favour large dipoles more than r²SCAN's do, so it probably exaggerates differences between layers. The slab's free faces can set its gap. The melt's height is fixed by an assumed volume for each oxide, which the added thickness mostly repeats.", "note": "This is one small glass. Its step scatters from glass to glass by 0.6 to 1.2 V, depending on the layer, so only the mean of many is a prediction. A state's shares are as our DFT code divides it among the atoms, and another division would give other shares.", "caution": "Some of these results are doubtful; see the notes after them.", "zero_of_the_shifts": "The blank only adds HfO₂ to HfO₂, which should shift nothing, yet its vacuum step lies 0.26 ± 0.05 V from that of the stack with no layer, for an unknown cause. So the zero of these shifts is unsure by about that much, and those from the blank were mostly more negative than the measured ones.", "threshold_shift_of_all_cells_V": {"mean": -0.305, "standard_error": 0.077, "cells": 127, "mean_from_the_stack_with_no_layer": -0.043}, "r2SCAN": {"vacuum_step_hafnia_less_silica_eV": -0.91, "slab_gap_eV": 4.278, "highest_filled_state_shares": {"O": 0.94, "Si": 0.01, "Hf": 0.03, "Y": 0.01, "Tm": 0.01}, "lowest_empty_state_shares": {"O": 0.44, "Si": 0.0, "Hf": 0.56, "Y": 0.0, "Tm": 0.0}, "threshold_shift_V": -0.683, "largest_force_left_eV_per_angstrom": 0.108, "dopants": {"Tm": {"effective_coordination_number": 5.08, "oxygen_bond_angstrom": 2.216, "share_of_its_oxygens_on_Si": 0.5, "share_of_its_oxygens_on_Hf": 0.44}, "Y": {"effective_coordination_number": 4.91, "oxygen_bond_angstrom": 2.233, "share_of_its_oxygens_on_Si": 0.42, "share_of_its_oxygens_on_Hf": 0.53}}, "Si_O_Si_bridges": 42, "oxygens_on_one_Si": 12, "O_O_bonds": 0}, "structure_from_the_learned_potentials": {"cell_angstrom": [10.5, 10.5, 29.0], "elements": "O O O Si O O Si O O Si Si Si O O Si Si O Si O Si O Si Si Si O O Si O Si O O O Si Si O O Si O O Si O O Si O O O O O O O O O O Si O Si Si O O Si O O O O O O O O Si O O O O O O O Hf Hf Hf Hf Hf Hf O Hf O Hf O O O O Hf O Hf O O O Hf O O Hf O O O O O O Hf Hf O O O O Hf Hf O O O O O O O O O O Hf O O O O O Hf Hf Hf Hf O Hf O Hf O O O O O Hf Y Tm O Tm O O O O Tm Y O Y O O Y O Tm O O O", "tags": "10010000100000111011110111110010001010000100001011110011000110000111010121122221211111121222112222112211111121212121211121222121221122221212122111111111111111111111", "positions_angstrom": [[0.484, 0.92, 12.044], [1.394, 6.51, 7.322], [8.62, 4.161, 5.065], [9.252, 7.759, 10.626], [8.257, 10.079, 8.605], [5.277, 7.773, 5.537], [3.845, 8.242, 6.105], [9.301, 0.424, 6.503], [5.103, 8.461, 9.92], [4.896, 7.31, 8.816], [1.675, 0.043, 8.691], [8.517, 4.153, 8.193], [9.757, 8.275, 7.236], [2.667, 0.768, 7.654], [7.617, 0.801, 9.602], [6.51, 3.724, 13.046], [4.804, 6.698, 12.029], [6.628, 7.547, 6.391], [4.147, 6.087, 9.576], [2.04, 0.586, 11.739], [4.14, 2.35, 9.858], [9.537, 6.596, 15.367], [4.367, 3.67, 6.108], [6.367, 8.942, 10.774], [8.758, 1.066, 10.731], [10.466, 4.341, 11.747], [9.036, 4.84, 11.302], [9.854, 9.124, 11.269], [2.022, 5.938, 5.94], [6.277, 7.185, 7.958], [6.49, 0.035, 10.525], [3.202, 4.806, 5.973], [3.911, 0.792, 6.643], [8.727, 9.536, 7.154], [6.703, 2.129, 9.199], [3.847, 7.892, 7.709], [9.588, 0.157, 11.834], [3.892, 2.138, 5.685], [4.679, 3.568, 7.697], [0.535, 7.675, 8.043], [0.061, 2.708, 6.234], [5.874, 5.063, 13.666], [7.195, 4.681, 5.736], [7.486, 8.92, 6.323], [1.434, 8.998, 8.287], [0.747, 5.16, 5.223], [8.759, 0.031, 13.211], [3.81, 9.864, 5.862], [10.281, 7.254, 9.457], [6.655, 2.608, 14.195], [8.976, 6.492, 11.632], [2.902, 1.941, 12.073], [7.202, 4.192, 7.273], [10.064, 4.243, 5.885], [10.368, 5.492, 14.575], [3.664, 5.985, 11.158], [5.148, 2.332, 8.626], [7.341, 6.294, 5.674], [0.371, 0.977, 8.49], [3.983, 2.889, 11.364], [2.216, 0.199, 10.17], [2.702, 7.331, 5.35], [9.688, 4.899, 7.336], [8.979, 2.593, 8.31], [5.714, 4.137, 5.258], [7.805, 4.21, 12.2], [3.383, 4.387, 11.428], [8.517, 4.706, 9.719], [9.943, 1.676, 7.358], [2.301, 6.596, 11.797], [5.21, 1.019, 7.639], [2.535, 9.866, 12.582], [9.988, 0.801, 23.935], [2.825, 4.299, 20.324], [9.75, 1.796, 19.566], [1.238, 3.194, 21.919], [2.991, 4.611, 22.4], [1.238, 1.949, 23.507], [8.244, 7.193, 23.51], [1.944, 7.692, 16.251], [6.49, 4.612, 22.4], [10.018, 5.462, 18.513], [1.217, 4.268, 18.274], [10.179, 0.265, 18.24], [3.161, 7.092, 19.818], [3.041, 0.361, 18.468], [2.934, 9.608, 20.246], [8.25, 8.443, 21.927], [9.846, 0.676, 16.419], [1.24, 5.722, 22.12], [9.991, 9.858, 22.413], [1.242, 8.443, 21.927], [2.871, 5.501, 18.642], [8.989, 6.131, 16.852], [9.994, 8.49, 23.889], [2.99, 8.492, 23.883], [8.239, 1.946, 23.505], [2.988, 3.244, 23.875], [8.36, 4.192, 18.309], [4.868, 8.36, 19.763], [9.989, 3.242, 23.88], [4.739, 0.473, 22.116], [6.49, 9.522, 20.319], [1.37, 1.482, 18.284], [4.646, 0.686, 14.332], [3.258, 1.83, 19.835], [4.882, 3.056, 19.869], [4.301, 5.61, 15.107], [4.741, 5.726, 22.112], [5.135, 7.487, 14.698], [6.487, 3.243, 23.871], [6.467, 1.977, 19.384], [2.988, 9.86, 22.409], [8.177, 8.46, 19.674], [2.994, 6.049, 23.928], [6.532, 4.393, 20.316], [8.242, 0.47, 22.121], [10.066, 4.292, 20.276], [4.425, 9.274, 18.085], [3.232, 4.02, 14.47], [2.989, 0.803, 23.931], [9.713, 7.044, 19.702], [1.237, 0.471, 22.122], [4.737, 3.2, 21.916], [6.489, 9.861, 22.408], [0.023, 7.925, 15.657], [6.491, 6.05, 23.927], [2.944, 9.106, 15.475], [8.245, 3.194, 21.919], [8.242, 5.723, 22.116], [8.121, 2.97, 19.856], [1.224, 2.882, 19.776], [4.738, 1.949, 23.501], [4.742, 7.196, 23.506], [9.99, 6.048, 23.932], [9.991, 4.609, 22.404], [1.391, 9.41, 18.085], [1.241, 7.194, 23.511], [2.413, 6.638, 14.544], [6.492, 8.492, 23.88], [10.104, 9.557, 20.211], [4.74, 8.448, 21.924], [6.487, 0.803, 23.929], [1.234, 8.24, 19.765], [6.504, 0.537, 13.312], [4.599, 2.522, 15.354], [8.614, 9.369, 18.002], [4.902, 9.81, 15.968], [6.146, 8.912, 12.374], [3.498, 6.371, 16.889], [6.853, 9.988, 15.185], [5.51, 4.464, 16.17], [6.669, 7.022, 13.315], [8.913, 9.624, 15.357], [7.673, 8.106, 10.305], [3.424, 8.157, 13.243], [4.61, 4.468, 18.504], [1.202, 6.805, 18.148], [6.568, 5.32, 17.873], [4.148, 1.2, 17.004], [1.409, 5.022, 13.204], [8.301, 7.337, 14.613], [5.471, 2.899, 12.024], [6.5, 7.253, 19.058]]}, "structure_after_r2SCAN": {"cell_angstrom": [10.5, 10.5, 29.0], "elements": "O O O Si O O Si O O Si Si Si O O Si Si O Si O Si O Si Si Si O O Si O Si O O O Si Si O O Si O O Si O O Si O O O O O O O O O O Si O Si Si O O Si O O O O O O O O Si O O O O O O O Hf Hf Hf Hf Hf Hf O Hf O Hf O O O O Hf O Hf O O O Hf O O Hf O O O O O O Hf Hf O O O O Hf Hf O O O O O O O O O O Hf O O O O O Hf Hf Hf Hf O Hf O Hf O O O O O Hf Y Tm O Tm O O O O Tm Y O Y O O Y O Tm O O O", "tags": "10010000100000111011110111110010001010000100001011110011000110000111010121122221211111121222112222112211111121212121211121222121221122221212122111111111111111111111", "positions_angstrom": [[0.587, 0.803, 12.008], [1.394, 6.51, 7.322], [8.62, 4.161, 5.065], [9.282, 7.659, 10.58], [8.257, 10.079, 8.605], [5.277, 7.773, 5.537], [3.845, 8.242, 6.105], [9.301, 0.424, 6.503], [5.114, 8.434, 9.94], [4.896, 7.31, 8.816], [1.675, 0.043, 8.691], [8.517, 4.153, 8.193], [9.757, 8.275, 7.236], [2.667, 0.768, 7.654], [7.63, 0.761, 9.64], [6.687, 3.496, 12.975], [4.952, 6.534, 12.012], [6.628, 7.547, 6.391], [4.214, 6.033, 9.552], [2.148, 0.445, 11.739], [4.136, 2.316, 9.846], [9.737, 6.113, 15.341], [4.367, 3.67, 6.108], [6.425, 8.848, 10.76], [8.798, 0.976, 10.769], [10.62, 4.324, 11.566], [9.136, 4.755, 11.251], [9.944, 9.026, 11.149], [2.022, 5.938, 5.94], [6.277, 7.185, 7.958], [6.542, -0.046, 10.576], [3.202, 4.806, 5.973], [3.911, 0.792, 6.643], [8.727, 9.536, 7.154], [6.702, 2.078, 9.231], [3.847, 7.892, 7.709], [9.699, 0.027, 11.785], [3.892, 2.138, 5.685], [4.679, 3.568, 7.697], [0.535, 7.675, 8.043], [0.061, 2.708, 6.234], [6.094, 4.86, 13.576], [7.195, 4.681, 5.736], [7.486, 8.92, 6.323], [1.434, 8.998, 8.287], [0.747, 5.16, 5.223], [8.954, -0.235, 13.184], [3.81, 9.864, 5.862], [10.297, 7.148, 9.416], [6.821, 2.348, 14.09], [8.989, 6.409, 11.623], [3.01, 1.804, 12.096], [7.202, 4.192, 7.273], [10.064, 4.243, 5.885], [10.553, 5.073, 14.448], [3.782, 5.881, 11.139], [5.148, 2.332, 8.626], [7.341, 6.294, 5.674], [0.371, 0.977, 8.49], [4.079, 2.772, 11.385], [2.28, 0.141, 10.151], [2.702, 7.331, 5.35], [9.688, 4.899, 7.336], [8.979, 2.593, 8.31], [5.714, 4.137, 5.258], [8.006, 3.972, 12.153], [3.49, 4.282, 11.467], [8.508, 4.71, 9.706], [9.943, 1.676, 7.358], [2.429, 6.505, 11.768], [5.21, 1.019, 7.639], [2.631, 9.698, 12.555], [10.282, 0.018, 23.794], [3.121, 3.572, 20.171], [10.026, 1.043, 19.481], [1.532, 2.411, 21.778], [3.285, 3.828, 22.26], [1.532, 1.165, 23.366], [8.538, 6.41, 23.37], [2.184, 7.218, 16.266], [6.784, 3.829, 22.259], [10.295, 4.724, 18.373], [1.512, 3.538, 18.12], [10.458, -0.464, 18.163], [3.472, 6.343, 19.676], [3.328, -0.325, 18.381], [3.217, 8.85, 20.119], [8.544, 7.659, 21.787], [10.101, 0.101, 16.394], [1.534, 4.938, 21.979], [10.285, 9.074, 22.272], [1.536, 7.66, 21.786], [3.159, 4.775, 18.478], [9.226, 5.493, 16.777], [10.288, 7.706, 23.749], [3.284, 7.708, 23.742], [8.534, 1.163, 23.364], [3.282, 2.461, 23.735], [8.654, 3.44, 18.162], [5.152, 7.639, 19.625], [10.283, 2.459, 23.74], [5.033, -0.31, 21.976], [6.783, 8.768, 20.187], [1.65, 0.749, 18.206], [4.885, 0.288, 14.348], [3.528, 1.078, 19.792], [5.159, 2.29, 19.702], [4.55, 5.266, 15.014], [5.035, 4.942, 21.971], [5.322, 7.235, 14.68], [6.781, 2.46, 23.73], [6.759, 1.215, 19.269], [3.282, 9.076, 22.269], [8.46, 7.708, 19.538], [3.288, 5.266, 23.788], [6.797, 3.639, 20.149], [8.536, -0.314, 21.98], [10.361, 3.545, 20.132], [4.746, 8.638, 17.98], [3.498, 3.659, 14.428], [3.283, 0.02, 23.791], [9.95, 6.269, 19.586], [1.531, -0.312, 21.981], [5.031, 2.416, 21.776], [6.783, 9.077, 22.268], [0.253, 7.404, 15.68], [6.785, 5.266, 23.787], [3.127, 8.704, 15.503], [8.539, 2.411, 21.778], [8.536, 4.939, 21.976], [8.402, 2.222, 19.711], [1.51, 2.169, 19.649], [5.032, 1.166, 23.36], [5.037, 6.412, 23.366], [10.284, 5.264, 23.792], [10.285, 3.826, 22.264], [1.689, 8.672, 17.973], [1.535, 6.411, 23.371], [2.65, 6.269, 14.47], [6.786, 7.708, 23.74], [10.4, 8.786, 20.089], [5.035, 7.664, 21.784], [6.781, 0.019, 23.789], [1.53, 7.488, 19.658], [6.743, 0.266, 13.32], [4.775, 2.123, 15.38], [8.894, 8.666, 17.896], [5.206, 9.298, 15.905], [6.27, 8.73, 12.356], [3.75, 5.87, 16.826], [7.139, 9.587, 15.104], [5.772, 4.07, 16.019], [6.861, 6.83, 13.259], [9.177, 9.152, 15.23], [7.718, 8.023, 10.231], [3.547, 7.978, 13.268], [4.86, 3.668, 18.291], [1.461, 6.078, 18.068], [6.868, 4.616, 17.788], [4.449, 0.691, 17.043], [1.628, 4.769, 13.092], [8.507, 6.908, 14.627], [5.593, 2.764, 11.955], [6.764, 6.524, 18.924]]}, "notes_on_the_results": {"known_limit": "Where our DFT code holds a lanthanide's 4f shell in the core, it uses pslibrary's PAW files with an added f projector. That projector was set by agreement with VASP, so a repeat in VASP isn't wholly independent. "}, "run_times": ["melt and quench of 2 cells with the learned potential PET-MAD, 64 runs (164 atoms): 2,358 to 5,002 s each on 4 vCPUs (AMD EPYC, Intel Xeon).", "r²SCAN relaxation in our DFT code, 128 runs (164 atoms): 153 to 1,364 s each on 16 vCPUs (AMD EPYC, Intel Xeon).", "HSE06 single point in our DFT code, 4 runs (164 atoms): 832 to 1,126 s each on 16 vCPUs (AMD EPYC, Intel Xeon)."]}